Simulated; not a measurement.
{"formula": "HfBr4", "space_group": "P2/c", "property": "spin–orbit splittings at the band edges", "method": {"name": "r²SCAN with spin–orbit coupling", "program": "dft", "known_error": "In our tests on 11 semiconductors with no atom heavier than tellurium, r²SCAN's split-off energies were typically 5% under the measured ones (in Carrier and Wei, arXiv:cond-mat/0403409), while its gaps are usually too narrow, and its spin splittings have had only one test against measurement (Sakano et al., arXiv:1205.3005)."}, "notes": ["The bands, and so the gap, were made self-consistent with spin–orbit coupling, with no atom moved.", "The crystal has an inversion, which with time reversal keeps every level twofold, so no band's spins are split.", "Coordinates of k are in the reciprocal axes of the conventional cell.", "The remaining notes are on the crystal's structure and ground state.", "The gap of a halide in r²SCAN+rVV10 is typically 25 to 35% too narrow, by our tests."], "values": {"r²SCAN_gap_without_the_coupling_eV": 3.45, "r²SCAN_gap_with_the_coupling_eV": 3.36, "valence_top_at": "Γ", "conduction_bottom_at": "near k = (0.33, 0, −0.5)", "valence_spin_splitting_meV": 0, "valence_spin_splitting_coefficient_α_eV_Å": 0, "conduction_spin_splitting_meV": 0, "conduction_spin_splitting_coefficient_α_eV_Å": 0}, "structure": {"cell": {"a": 6.651, "b": 7.74, "c": 6.51, "beta": 108.68}, "sites": [["Hf", "2e", 0, 0.1603, 0.25], ["Br", "4g", 0.2326, 0.112, 0.995], ["Br", "4g", 0.2557, 0.3656, 0.4831]], "relaxed_in": "r²SCAN+rVV10", "starting_structure": "a calculated one from the Alexandria database"}, "ground_state": {"method": "r²SCAN+rVV10", "program": "dft", "energy_above_hull_meV_per_atom": 0, "magnetic_order": "none"}, "notes_on_the_results": {"notes": ["Without the coupling, neither edge is a threefold level that lies clear of the other bands, so no split-off energy is given."]}, "run_times": {"this_property": ["r²SCAN single point, 2 runs (10 atoms): 7 s (36 k-points) and 14 s (128 k-points) on 4 vCPUs (AMD EPYC).", "r²SCAN single point with band energies (10 atoms, 36 k-points, bands at 99 k-points): 7 s on 16 vCPUs (AMD EPYC).", "r²SCAN single point with band energies, 2 runs (10 atoms, 36 k-points): 9 s (bands at 11 k-points) and 12 s (bands at 23 k-points) on 4 vCPUs (AMD EPYC).", "r²SCAN+SOC single point with band energies (10 atoms, 36 k-points, with a search for the band edges over many further k-points): 9 s on 16 vCPUs (AMD EPYC).", "Together these used 7.1 vCPU-minutes."]}}